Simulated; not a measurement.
{"formula": "Ba2Au4InGa3", "space_group": "P-4m2", "property": "relaxed structure and formation energy", "method": {"name": "r²SCAN", "program": "our DFT code", "known_error": "On alloys and other crystals with few anions or none in our tests, it missed measured formation enthalpies by 0.05 eV per atom and volumes by 1.5% on average. Its competing phases and elements may have used any of our builds. Put on one zero, their energies agreed within 0.13 meV per atom in nine of ten, but about one magnetic run in fifty ended in another state."}, "notes": ["A learned potential took the relaxation's first steps, and DFT finished it. No distortion of lower symmetry was looked for, except any that an order of spins or orbitals brings, so the crystal may be unstable against one.", "The values with spin–orbit coupling rest on a further run, with no atom moved. All the others leave it out. In our tests on six compounds, our DFT code and VASP differed by 0.01 eV per atom on average in the coupling's effect on the formation energy.", "The hull is built from a list of measured and predicted phases of these elements, in the same method. Most of those were relaxed by a learned potential and then loosely by DFT, which in a few left the potential's cell as it was.", "In our tests the cohesive energies of 22 transition metals missed by 0.4 eV per atom on average, and a compound carries its elements' errors in proportion.", "The states at the Fermi level are averaged over about 0.1 eV.", "A label such as Au1 counts that element's sites, in the structure's order.", "The formation energy is relative to bcc Ba, fcc Au, tetragonal In and α-Ga.", "Our list of phases has no other structure of this formula, so none was compared."], "structure": {"cell": {"a": 4.742, "c": 10.523}, "sites": [["Ba", "2g", 0, 0.5, 0.244], ["Au", "1a", 0, 0, 0], ["Au", "1b", 0.5, 0.5, 0], ["Au", "2g", 0, 0.5, 0.6378], ["In", "1c", 0.5, 0.5, 0.5], ["Ga", "1d", 0, 0, 0.5], ["Ga", "2g", 0, 0.5, 0.8863]], "relaxed_in": "r²SCAN", "before_relaxation": {"source": "a calculated one from the Alexandria database", "space_group": "P-4m2", "cell": {"a": 4.777, "c": 10.74}, "sites": [["Ba", "2g", 0, 0.5, 0.2437], ["Au", "1a", 0, 0, 0], ["Au", "1b", 0.5, 0.5, 0], ["Au", "2g", 0, 0.5, 0.639], ["In", "1c", 0.5, 0.5, 0.5], ["Ga", "1d", 0, 0, 0.5], ["Ga", "2g", 0, 0.5, 0.8844]]}}, "values": {"formation_energy_eV_per_atom": -0.628, "energy_above_hull_meV_per_atom": 6, "cohesive_energy_eV_per_atom": 3.5, "band_gap_eV": 0.0, "states_at_fermi_level_per_eV_per_atom": 0.56, "unenhanced_sommerfeld_coefficient_mJ_per_K2_per_mol_of_atoms": 1.31, "density_g_per_cm3": 9.73, "volume_Å3_per_atom": 23.66, "magnetic_order": "none", "formation_energy_with_spin_orbit_eV_per_atom": -0.64, "band_gap_with_spin_orbit_eV": 0.0, "states_at_fermi_level_with_spin_orbit_per_eV_per_atom": 0.53, "dimensions_of_bonding": 3, "is_polar": false, "nearest_neighbours_Å": {"Au–Ga": 2.61, "Au–In": 2.78, "Ba–Au": 3.5}, "neighbours": {"Ba": "8 Au (4 at 3.50 and 4 at 3.58 Å), 2 In at 3.59 Å and 7 Ga (2 at 3.59, 4 at 3.62 and 1 at 3.76 Å)", "Au1 and Au2": "4 Ga at 2.66 Å, 4 Au at 3.35 Å and 4 Ba at 3.50 Å", "Au3": "3 Ga (1 at 2.61 and 2 at 2.78 Å), 2 In at 2.78 Å and 4 Ba at 3.58 Å", "In": "4 Au at 2.78 Å, 4 Ga at 3.35 Å and 4 Ba at 3.59 Å", "Ga1": "4 Au at 2.78 Å, 4 In at 3.35 Å and 4 Ba at 3.59 Å [distorted cuboctahedron]", "Ga2": "5 Au (1 at 2.61 and 4 at 2.66 Å) and 5 Ba (4 at 3.62 and 1 at 3.76 Å)"}, "lowest_mixture_of_other_formulas": [{"formula": "BaAu2Ga2", "space_group": "P4/nmm", "share_of_atoms": 0.75, "formation_energy_eV_per_atom": -0.625, "structure_is_by_analogy": true}, {"formula": "BaAu2In2", "space_group": "Pnma", "share_of_atoms": 0.25, "formation_energy_eV_per_atom": -0.658, "structure_is_from": "the Materials Project"}], "energy_above_that_mixture_meV_per_atom": 6}, "notes_on_the_results": {"notes": ["The relaxed crystal is itself among the listed phases, one from Alexandria.", "No lower state came from starting with parallel spins."]}, "run_times": {"relaxation_and_ground_state": ["The learned potential PET-MAD, first guess at the structure, which DFT may not use (10 atoms): 15 s on 4 vCPUs (AMD EPYC).", "Our DFT code, r²SCAN single point, 5 runs (10 atoms): from 15 s (128 k-points, light settings) to 30 s (384 k-points) on 4 vCPUs (AMD EPYC), summing to 2.1 min.", "Our DFT code, r²SCAN relaxation, 2 runs (10 atoms): 17 s (192 k-points, 6 steps) and 17 s (384 k-points, 4 steps) on 16 vCPUs (AMD EPYC).", "Our DFT code, r²SCAN single point with band energies (10 atoms, 196 k-points, bands at 121 k-points): 19 s on 16 vCPUs (AMD EPYC).", "Our DFT code, r²SCAN single point with density of states (10 atoms, 72 k-points, 576-point k-mesh for the density of states): 36 s on 4 vCPUs (AMD EPYC).", "Our DFT code, r²SCAN+SOC single point with density of states (10 atoms, 72 k-points, 576-point k-mesh for the density of states): 32 s on 16 vCPUs (AMD EPYC).", "Together these used 34 vCPU-minutes."]}}